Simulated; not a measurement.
{"formula": "Ce2Co12P7", "space_group": "P-6", "property": "plasma frequency and Fermi velocity", "method": {"name": "r²SCAN", "program": "The DFT code and BoltzTraP2 26.3.1", "known_error": "In our tests on 28 metals, its plasma frequencies missed the measured ones by 13% in the median and were mostly too high, most of all in the magnets Fe and FeSn, at 1.7 and 2.6 times the measured."}, "notes": ["BoltzTraP2 interpolated the bands from 260 irreducible k-points. The sums over the Fermi surface are at 300 K, without spin–orbit coupling. The plasma frequency is Drude's, unscreened. All electrons are taken to have one mean free path λ, which isn't calculated. Correlations that make electrons heavier are left out.", "These are the figures of the magnetic order that is given, and can change much with that order.", "Where Ce's 4f states lie at the Fermi level, their correlation can make the real velocity and plasma frequency far lower.", "The remaining notes are on the crystal's structure and ground state.", "r²SCAN leaves the 4f electron of trivalent Ce at the Fermi level, which can make an insulator a metal. A partly filled 4f shell has several states in r²SCAN, and a calculation can end in one that is up to 0.1 eV per atom above the lowest. r²SCAN puts the magnetic metals Cr, Fe and Co too low in energy beside many of their compounds, so one that has been made can seem unstable, most of all where that element is among its competing phases.", "r²SCAN can give a metal moments that are too large, or that the real one lacks, and can choose the wrong order."], "structure": {"cell": {"a": 8.971, "c": 3.64}, "sites": [["Ce", "1a", 0, 0, 0], ["Ce", "1d", "1/3", "2/3", 0.5], ["Co", "3j", 0.1017, 0.3947, 0], ["Co", "3j", 0.3962, 0.211, 0], ["Co", "3k", 0.0453, 0.7661, 0.5], ["Co", "3k", 0.539, 0.1003, 0.5], ["P", "1e", "2/3", "1/3", 0], ["P", "3j", 0.0688, 0.6297, 0], ["P", "3k", 0.2674, 0.0386, 0.5]], "relaxed_in": "r²SCAN", "starting_structure": "a calculated one from the Materials Project"}, "values": {"plasma_frequency_eV": 0.88, "rms_fermi_velocity_1e5_m_per_s": 0.9, "resistivity_times_mean_free_path_1e-16_ohm_m2": 69.6, "lowest_plasma_frequency_eV": 0.77, "highest_plasma_frequency_eV": 1.06, "resistivity_times_mean_free_path_along_best_axis_1e-16_ohm_m2": 49.0, "resistivity_times_mean_free_path_along_worst_axis_1e-16_ohm_m2": 88.1, "spin_polarisation_of_current_percent": 93}, "ground_state": {"method": "r²SCAN", "program": "dft", "energy_above_hull_meV_per_atom": 2, "magnetic_order": "ferromagnetic"}, "notes_on_the_results": {"notes": ["The plasma frequency is 0.77 eV in the ab plane and 1.06 along c, with a root mean square of 0.88.", "The resistivity times λ is 88.1 × 10⁻¹⁶ Ω m² in the ab plane and 49.0 along c, with a harmonic mean of 69.6.", "The mean plasma frequency is 0.86 eV for the majority spin and 0.16 eV for the minority spin, which add in squares. In these sums the two spins have 0.35 and 0.08 states per eV and atom, with root-mean-square velocities of 0.99 and 0.38 × 10⁵ m/s. With one relaxation time, the current's spin polarisation is 93%, in favour of the majority spin."]}, "run_times": {"this_property": ["r²SCAN single point with band energies, 7 runs (21 atoms, 504 k-points, spin-polarised): from 62 s (bands at 42 k-points) to 2.3 min (bands at 160 k-points) on 16 vCPUs, summing to 13 min.", "BoltzTraP2, band interpolation and Boltzmann transport, 3 runs (21 atoms, 22 bands): from 8 s (120 irreducible k-points) to 10 s (260 irreducible k-points) on 4 vCPUs (AMD EPYC), summing to 27 s.", "Together these used 3.6 vCPU-hours."]}}